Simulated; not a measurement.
{"formula": "ScPt4Zn3", "space_group": "I4/mmm", "property": "orbital make-up of the electronic states", "method": {"name": "r²SCAN, with Löwdin's projections of the states", "program": "our DFT code", "known_error": "In our tests on 61 crystals, our DFT code and VASP agreed within 0.05 eV on a centre and 1 point on a share nine times in ten, but another choice of orbitals often changes a share by 10 to 60% of itself, and typically moves a centre by 0.1 eV, or by 0.3 for an early metal's d and 0.7 for a metal's p."}, "notes": ["Our DFT code projects the states on free atoms' orbitals, made orthogonal by Löwdin's method, and our own script averages over energy, so counts and shares are approximate.", "A shell's centre is the mean energy of the middle 80% of its filled states, over all its element's atoms, and its marks are the means around their 10% and 90% points. Its count includes its share of the bonds, so a formally empty shell has one too.", "In our tests against measurement (in arXiv:1505.05245 and arXiv:2007.11150), r²SCAN put the d states of Zn and Cd 1.6 to 3.2 eV too high.", "Energies are from the Fermi level, and states are counted down to −12 eV, or −17 for Sc 3d and Zn 3d. A shell may have gaps between its marks, so its centre is a mean and needn't be a level. Weight in a distant band can pull a mark far out, and the centre too.", "Densities of states are of both spins, and are converged to about 5%, except beside narrow peaks and in dips. Those at the Fermi level are averaged over about 0.1 eV, so beside a steep edge they take in its tail.", "The d shell of Sc is wide enough to take in part of the neighbours' states, so its weight in the filled states and at the Fermi level can be too high.", "These states are calculated without spin–orbit coupling, which would split Pt 5d."], "caution": "Some of these results are doubtful; see the notes after them.", "structure": {"cell": {"a": 4.064, "c": 14.406}, "sites": [["Sc", "2a", 0, 0, 0], ["Pt", "8g", 0, 0.5, 0.1297], ["Zn", "2b", 0, 0, 0.5], ["Zn", "4e", 0, 0, 0.2521]], "relaxed_in": "r²SCAN", "starting_structure": "a guess, made by putting other elements into another crystal's structure, and relaxing or resizing it with learned potentials"}, "values": {"filled_shells": {"Sc 3d": {"electrons_per_atom": 1.9, "centre_eV": -3.16, "lower_mark_eV": -6.2, "upper_mark_eV": -0.5}, "Pt 5d": {"electrons_per_atom": 9.2, "centre_eV": -3.51, "lower_mark_eV": -5.8, "upper_mark_eV": -1.8}, "Zn 3d": {"electrons_per_atom": 10.0, "centre_eV": -7.43, "lower_mark_eV": -7.8, "upper_mark_eV": -6.4}}, "states_at_the_fermi_level_per_eV_per_atom": 0.24, "mean_states_per_eV_per_atom_in_ranges_from_the_fermi_level": {"−1.5 to 0 eV": 0.32, "−0.3 to 0 eV": 0.27, "0 to 0.3 eV": 0.18, "0 to 1.5 eV": 0.33}, "shares_at_the_fermi_level_percent": {"Pt 5d": 27, "Sc 3d": 23, "Zn 3d": 1, "the rest": 48}, "states_at_the_fermi_level_per_eV_per_atom_of_its_element": {"Sc 3d": 0.44, "Pt 5d": 0.13, "Zn 3d": 0.007}}, "ground_state": {"method": "r²SCAN", "program": "our DFT code", "energy_above_hull_meV_per_atom": 0, "magnetic_order": "none"}, "notes_on_the_results": {"notes": ["Within 1.5 eV of the Fermi level the density of states, per eV and atom and averaged over about 0.1 eV, is highest (0.81) at +1.20 eV. Within 1.5 eV of the Fermi level it is lowest (0.13) at +0.40 eV.", "The rest of the states lies in shells that aren't named, such as most elements' outer s, or in no orbital, as between the atoms. At the Fermi level it is so large that the named shells are a poor description. Most metals' empty p shells aren't projected on, so their neighbours' counts and shares take in part of that weight."]}, "run_times": {"this_property": ["Our DFT code, r²SCAN single point with density of states (8 atoms, 9×9×9 k-mesh, 17×17×17 k-mesh for the density of states): 22 s on 16 vCPUs (AMD EPYC)."]}}